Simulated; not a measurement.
{"formula": "YSn3", "space_group": "Amm2", "property": "electric field gradients and quadrupole couplings", "method": {"name": "r²SCAN", "program": "dft", "known_error": "In our tests on 74 crystals, 83 quadrupole couplings of various elements lay typically 10% from the measured ones, and within 25% four times in five, though small ones can be far off."}, "notes": ["The gradients are for atoms at rest. Vzz is the tensor's principal value of largest size. A site's number counts its element's sites in the structure's order.", "Spin–orbit coupling is left out, which can move the gradients at and beside Sn. In our tests it moved some heavy elements' by next to nothing, and Bi's in Bi₂Se₃ by over half.", "The remaining notes are on the crystal's structure and ground state.", "A real form can lie above another if it is made at high pressure or temperature. DFT can also misrank two forms, as r²SCAN puts rutile above anatase, and hcp Co above bcc.", "r²SCAN puts grey tin, the reference for Sn, about 0.1 eV per atom too far below white tin, the metal (against the real difference in Mehl et al., arXiv:2010.07168). So a metal's formation energy can be about 0.1 eV too high for each Sn atom, as our fit to measured intermetallics also finds, with a wide scatter. That changes its energy above the hull only where elemental Sn is a competing phase."], "caution": "Some of these results are doubtful; see the notes after them.", "structure": {"cell": {"a": 4.415, "b": 4.407, "c": 22.212}, "sites": [["Y", "2a", 0, 0, 0], ["Y", "2b", 0.5, 0, 0.2726], ["Sn", "2a", 0, 0, 0.1509], ["Sn", "2a", 0, 0, 0.3875], ["Sn", "2a", 0, 0, 0.7644], ["Sn", "2b", 0.5, 0, 0.526], ["Sn", "2b", 0.5, 0, 0.6581], ["Sn", "2b", 0.5, 0, 0.8881]], "relaxed_in": "r²SCAN", "starting_structure": "a calculated one from the Materials Project"}, "values": {"sites": {"Y1": {"Vzz_1e21_V_per_m2": 3.53, "asymmetry": 0.03}, "Y2": {"Vzz_1e21_V_per_m2": -0.19, "asymmetry": 0.95}, "Sn1": {"Vzz_1e21_V_per_m2": -10.0, "asymmetry": 0.71, "Vzz_axis": "along c (towards a neighbouring Y)"}, "Sn2": {"Vzz_1e21_V_per_m2": -10.2, "asymmetry": 0.1, "Vzz_axis": "along c"}, "Sn3": {"Vzz_1e21_V_per_m2": 26.1, "asymmetry": 0.03, "Vzz_axis": "along c"}, "Sn4": {"Vzz_1e21_V_per_m2": 28.5, "asymmetry": 0.03, "Vzz_axis": "along c (towards a neighbouring Sn)"}, "Sn5": {"Vzz_1e21_V_per_m2": 7.65, "asymmetry": 0.28, "Vzz_axis": "along a"}, "Sn6": {"Vzz_1e21_V_per_m2": -10.8, "asymmetry": 0.12, "Vzz_axis": "along c"}}}, "ground_state": {"method": "r²SCAN", "program": "dft", "energy_above_hull_meV_per_atom": 118, "magnetic_order": "none"}, "notes_on_the_results": {"notes": ["By Löwdin's projections, Sn3's p orbital along the axis of Vzz holds 0.65 electrons, and the two across it 0.95 each on average; Sn4's p orbital along the axis of Vzz holds 0.68 electrons, and the two across it 1.05 each on average; Sn6's p orbital along the axis of Vzz holds 0.99 electrons, and the two across it 0.82 each on average. These counts move charge from anions to cations, so they compare only between sites with like neighbours, and to about 0.03 electron. In our tests such counts followed large changes of a gradient, but not always those of about 10%.", "At Y1 and Y2, a coarser mesh of k-points may change the gradient by up to a quarter, or by 0.04 × 10²¹ V/m² where it is small.", "Where the asymmetry is near 1, Vzz's sign and axis say little.", "The remaining notes are on the crystal's structure and ground state.", "Another structure of this formula, one built by analogy with a form of YGe₃, in space group Cmcm, lies 113 meV per atom below the crystal."]}, "run_times": {"this_property": ["r²SCAN single point with electric field gradients, 2 runs (8 atoms): 15 s (800 k-points) and 30 s (1,980 k-points) on 16 vCPUs (AMD EPYC).", "r²SCAN single point (8 atoms, 480 k-points): 50 s on 4 vCPUs (AMD EPYC).", "Together these used 15 vCPU-minutes."]}}